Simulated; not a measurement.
{"formula": "OsSb2", "space_group": "Pnnm", "property": "Mössbauer parameters", "of": {"nucleus": "121Sb"}, "method": {"name": "r²SCAN", "program": "dft", "known_error": "In our tests its isomer shifts missed 16 measured ones by 0.5 mm/s on average, and its quadrupole couplings missed 83 measured ones of various elements, three of them Sb's, by 10% in the median."}, "notes": ["The parameters are for atoms at rest. Velocities are for the γ ray of 37.13 keV. The coupling is eQVzz, for the ground level's tabulated quadrupole moment Q of −543 mb (Stone, IAEA, INDC(NDS)-0833, 2021).", "The isomer shift is against InSb, from the density at the nucleus by a straight line that is fitted to the measured shifts of 16 sites. In our tests that line put InSb itself at +0.47 mm/s, and not at zero. How well it ranks similar crystals hasn't been tested.", "Spin–orbit coupling is left out, which can move the gradients at and beside Os and Sb. In our tests it moved some heavy elements' by next to nothing, and Bi's in Bi₂Se₃ by over half."], "caution": "The crystal's structure or ground state is in some doubt; see the notes after the results.", "structure": {"cell": {"a": 5.967, "b": 6.723, "c": 3.243}, "sites": [["Os", "2a", 0, 0, 0], ["Sb", "4g", 0.1819, 0.3589, 0]], "relaxed_in": "r²SCAN", "starting_structure": "a measured one from the Crystallography Open Database"}, "values": {"sites": {"Sb": {"isomer_shift_mm_per_s": 0.45, "quadrupole_coupling_mm_per_s": 10.15, "Vzz_1e21_V_per_m2": -23.2, "asymmetry": 0.65, "Vzz_axis": "towards a neighbouring Os"}}}, "ground_state": {"method": "r²SCAN", "program": "dft", "energy_above_hull_meV_per_atom": 0, "magnetic_order": "none"}, "notes_on_the_results": {"notes": ["By Löwdin's projections, Sb's valence shell holds 1.64 s and 3.26 p electrons, of which the p orbital along the axis of Vzz holds 1.22 electrons, and the two across it 1.02 each on average. These counts move charge from anions to cations, so they compare only between sites with like neighbours, and to about 0.03 electron. In our tests such counts followed large changes of a gradient, but not always those of about 10%. In a few test crystals an s electron was worth about −19 mm/s of shift, and a p electron +1.", "The remaining notes are on the crystal's structure and ground state.", "Without spin–orbit coupling, a narrow gap in r²SCAN of a compound of Sb, Te, Hg or Tl can be too wide as well as too narrow."]}, "run_times": {"this_property": ["r²SCAN single point with electric field gradients (6 atoms, 300 k-points): 10 s on 4 vCPUs (AMD EPYC).", "r²SCAN single point (6 atoms, 300 k-points): 13 s on 4 vCPUs (AMD EPYC).", "Together these used 92 vCPU-seconds."]}}